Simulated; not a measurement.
{"title": "H₂O adding across the Sn–O back bond of (*O)₃SnF, on α-cristobalite SiO₂(101) with 4.9 single silanols per nm²", "sort": "addition across a back bond", "process": "chemical etching, by neutral molecules or atoms in a vacuum, with no ions, light or solvent", "equation": "(*O)₃SnF + H₂O(g) → (*O)₂SnF(OH)···*OH", "notation": "A star marks an atom that is bound to the rest of the solid, a dot a dangling bond, and (g) one molecule or atom in the gas.", "surface": "α-cristobalite SiO₂(101) with 4.9 single silanols per nm². Sn took the place of the reacting Si atom. On the reacting Sn atom, F took the place of OH.", "molecules": ["H₂O, water"], "series": [{"series": "A molecule breaks one of a surface atom's bonds (the proton's relay: none; the surface: α-cristobalite SiO₂(101) with 4.9 single silanols per nm²; the site: 1; the bond: to *O (a back bond); the atom's end groups: F; the atom's bonds to the solid: 3; the reacting element: Sn)", "what_changes": "the etchant", "here": "H₂O"}, {"series": "A molecule breaks one of a surface atom's bonds (the etchant: H₂O; the proton's relay: none; the surface: α-cristobalite SiO₂(101) with 4.9 single silanols per nm²; the site: 1; the bond: to *O (a back bond); the atom's end groups: F; the atom's bonds to the solid: 3)", "what_changes": "the reacting element", "here": "Sn"}, {"series": "A molecule breaks one of a surface atom's bonds (the etchant: H₂O; the proton's relay: none; the surface: α-cristobalite SiO₂(101) with 4.9 single silanols per nm²; the site: 1; the atom's end groups at first: F; the reacting element: Sn; the kind of bond: one to the solid; the earlier steps' gas: HF)", "what_changes": "the number of earlier steps on that atom", "here": "0, (*O)₃SnF, bond to *O (a back bond)"}], "method": {"slab": "The slab was cut from the bulk crystal, with two sheets of tetrahedra. Its lowest layers are held at the bulk's places, and their cut bonds are capped with H. Its top was annealed with the learned potential PET-MAD-S 1.6, and r²SCAN+rVV10 then chose among several forms. For this record DFT relaxed all but the 40 held atoms of the slab's 111 (SnSi₃₁H₁₅O₆₃F), in a periodic cell of 12.86 by 12.86 Å at 99° (1.63 nm²) that is 22.5 Å high. The cell's sides and the held atoms' places were set beforehand, with our DFT code, another plane-wave PAW code.", "dft": "Plane-wave PAW DFT in VASP 6.6.1, with a cutoff of 500 eV, the Γ point alone, Gaussian smearing of 0.01 eV and a dipole correction. Each gas is one molecule in a box, at the same cutoff. The PAW datasets are VASP's F_GW_new, H_GW, O_GW_new, Si and Sn_d, whose projectors are applied in real space on slabs. Structures were converged on r²SCAN+rVV10's own forces, to 0.03 eV/Å unless a doubt says otherwise, by our optimiser, in which a learned potential only chooses the next point. Each energy is then a single point from a fresh start, with its total moment held at a whole number. Where a closed shell on a slab had orbitals that polarise easily, or a narrow gap, a start with opposed moments was tried too, and a triplet if that won, if the gap was narrow or, in r²SCAN+rVV10, if one atom had filled and empty levels close together. A molecule with a small gap was tried at other total moments. Other methods began from r²SCAN+rVV10's moments, and on a slab kept an open shell's total. The lowest state is given, and that search can miss a lower one. The values in HSE06-D3(BJ), rev-vdW-DF2 and RPBE are such single points on r²SCAN+rVV10's structures, and not those methods' own minima or saddles. RPBE has no dispersion term, so can put a state that dispersion binds, as it does a large adsorbed molecule, far too high. Short launches in RPBE start each run, seed its spins, and print the charges of r²SCAN+rVV10's orbitals, which they then hold still. Their energies and forces, of which VASP can warn, aren't used. HSE06's exact exchange is on VASP's coarser grid (PRECFOCK = Fast), which by an estimate puts about 1% of such cases off by 0.02 to 0.05 eV, or over 10% of a small value.", "search": "Paths were searched with the potential PET-MAD (PET-MAD-S 1.6, learned from r²SCAN without spin), with D3(BJ) added. From 3 choices of reacting atoms it relaxed 209 poses with the bonds half made, tried to climb from 27 of them to saddles, and drove the bonds from 16 other starts, and found 41 paths, repeats included. 6 of the lowest paths were then tried in DFT. The record gives one that runs downhill from the gas if there is one, and otherwise the lowest, preferring those without side reactions. Each saddle has a negative curvature in DFT, and was followed down on both sides. A lower path, or another reaction altogether, may exist. Any barrier between the gas and the path's start wasn't searched for in DFT. Beside those counts, a second search from 40 new starts, with another learned potential, offered DFT two further paths. The lowest product was also sought by a second search, from new starts.", "clusters": "A value “on a cluster” is the slab's in HSE06-D3(BJ), plus the named method's less HSE06-D3(BJ)'s on H7FO4SiSn, which is cut from each structure around the reacting atoms, with H on its 5 cut bonds. A gas is its own cluster. Those runs are PySCF's, all-electron and scalar-relativistic (X2C), with density fitting and no counterpoise correction. The functionals are in x2c-TZVPPall with added diffuse functions, and the VV10 and rVV10 terms are evaluated on densities that were converged without them. CCSD(T) is on restricted Hartree–Fock orbitals in x2c-TZVPPall, with a frozen core, and without the empty natural orbitals that MP2 and HSE06 hardly fill. MP2 adds those orbitals and the step to x2c-QZVPPall with diffuse functions, without extrapolating. Whatever the cluster leaves out, such as most of a molecule's binding by dispersion, stays the hybrid's. As a test of the cut, the change from r²SCAN+rVV10 to HSE06-D3(BJ) in the barrier differs by 0.02 eV between cluster and slab, or 2% of that value. In six steps of deposition, ωB97M-V's values on a cluster lay a mean 0.07 eV (6%) from its values on the whole slab in our DFT code, mostly binding more, and 0.19 eV (25%) for one adsorption.", "zero_point_terms": "They are harmonic, from the vibrations of 9 atoms at and around the reacting bonds, with all the others held. DFT's are from central differences of 0.03 Å, which soften the turning of an X–H, so that a free H₂'s or HF's reads up to about 200i cm⁻¹. "}, "known_errors": ["Where 17 saddles from the same search were set against experiments, mostly for small molecules on silicon and metals, r²SCAN+rVV10's energy from the gas was off by 0.38 eV on average (70% of their mean size), and too low in 16. Against seven measured activation energies of eliminations from silanes, halodisilanes and germanes in the gas, r²SCAN+rVV10 with zero-point terms was off by 0.18 eV on average (8%), and missed our mark on the changes between like reactions (0.28 eV off, or about 100% of their mean size). On those molecules ωB97M-V (7%) and CCSD(T) (5%) met our marks. The highest step of one atom's removal didn't predict the measured activation energies of eight whole etches of Si and SiO₂, and missed our mark. Three of those, all by halogens or their atoms, had a stage for which no path to a stable product was found, and the other five were off by 0.8 eV on average (about 80%). These checks, and any counts of repeated searches, are from calculations in our DFT code, another code. The quickest 26 of 28 steps that were searched afresh in both codes had the same sort of outcome, though in one a search found only a part of the path. Their r²SCAN+rVV10 barriers and other energies differed by a mean 0.018 eV (under 2%), and by at most 0.05 eV but for two reaction energies (0.13 and 0.28 eV), whose searches probably found different products. The other 2 weren't compared.", "In a random 44 steps with a whole barrier, a harder search from another seed moved that by a mean 0.04 eV (3%), and lowered no highest saddle by over 0.05 eV, but in two it found only a barrier 0.3 or 0.5 eV (5 or 48%) higher. Of eight with a partial or stray path, it lowered one by 1.05 eV (75% of those barriers' mean). Of 11 with no barrier, it gave a saddle in one. ", "Energies are electronic ones, extrapolated to no smearing, with no zero-point, thermal or entropy terms and no spin–orbit coupling. They hold for this slab and coverage, and the slab's size wasn't varied for this case."], "reacting_bonds": {"mechanism_searched": "The reacting Sn atom gains OH, and its O gains H. The learned potential found no product in which those two stay apart, so they may keep a dative bond (···).", "site_and_mechanism": "directly", "bonds_to_form": ["Sn81–O112", "O85–H113"], "bonds_to_break": ["O112–H113"], "bonds_free_to_break_or_stay": ["Sn81–O85"]}, "outcome": "One saddle was found on the path.", "values": [{"quantity": "barrier", "definition": "The energy of the saddle less that of the path's start.", "eV": {"r²SCAN+rVV10": 0.67, "CCSD(T) on a cluster": 0.81, "HSE06-D3(BJ)": 0.69, "rev-vdW-DF2": 0.61, "RPBE": 0.59, "ωB97M-V on a cluster": 0.79}, "agreement": "The slab's 3 methods with dispersion span 0.08 eV, or 12% of r²SCAN+rVV10's value.", "zero_point_term_to_add_eV": {"r²SCAN+rVV10": -0.12}}, {"quantity": "saddle's energy from the gas", "definition": "The energy of the saddle less that of the reactants apart. It's negative where the saddle lies below the gas's level.", "eV": {"r²SCAN+rVV10": -0.38, "CCSD(T) on a cluster": -0.06, "HSE06-D3(BJ)": -0.18, "rev-vdW-DF2": -0.26, "RPBE": 0.25, "ωB97M-V on a cluster": -0.14}, "agreement": "The slab's 3 methods with dispersion agree on the sign, and span 0.20 eV, or 53% of r²SCAN+rVV10's value. RPBE, without dispersion, has the opposite sign to r²SCAN+rVV10.", "zero_point_term_to_add_eV": {"r²SCAN+rVV10": 0.0}}, {"quantity": "reverse barrier", "definition": "The energy of the saddle less that of the path's end.", "eV": {"r²SCAN+rVV10": 0.34, "CCSD(T) on a cluster": 0.48, "HSE06-D3(BJ)": 0.38, "rev-vdW-DF2": 0.31, "RPBE": 0.39, "ωB97M-V on a cluster": 0.48}, "agreement": "The slab's 3 methods with dispersion span 0.07 eV, or 21% of r²SCAN+rVV10's value.", "zero_point_term_to_add_eV": {"r²SCAN+rVV10": -0.1}}, {"quantity": "adsorption energy", "definition": "The energy of the path's start less that of the reactants apart. It's negative where the gas binds, before it reacts. Only places near the reacting sites were searched.", "eV": {"r²SCAN+rVV10": -1.05, "CCSD(T) on a cluster": -0.87, "HSE06-D3(BJ)": -0.87, "rev-vdW-DF2": -0.86, "RPBE": -0.33, "ωB97M-V on a cluster": -0.93}, "agreement": "The slab's 3 methods with dispersion agree on the sign, and span 0.19 eV, or 18% of r²SCAN+rVV10's value. RPBE, without dispersion, has the same sign as r²SCAN+rVV10.", "zero_point_term_to_add_eV": {"r²SCAN+rVV10": 0.13}}, {"quantity": "reaction energy", "definition": "The energy of the path's end less that of the reactants apart. It's negative where the step releases energy. The product is the minimum in which this path ends, and may not be the lowest.", "eV": {"r²SCAN+rVV10": -0.72, "CCSD(T) on a cluster": -0.54, "HSE06-D3(BJ)": -0.56, "rev-vdW-DF2": -0.56, "RPBE": -0.14, "ωB97M-V on a cluster": -0.61}, "agreement": "The slab's 3 methods with dispersion agree on the sign, and span 0.16 eV, or 22% of r²SCAN+rVV10's value. RPBE, without dispersion, has the same sign as r²SCAN+rVV10.", "zero_point_term_to_add_eV": {"r²SCAN+rVV10": 0.1}}, {"quantity": "reaction energy to the lowest product found", "definition": "The same equation's energy, to the lowest product of a separate search over sites and conformers, which a learned potential proposed and DFT relaxed. No path to that product was calculated. This case's series take this value. Its route or site: directly. In it O57 is bonded to H113, Si53 and Sn81; Sn81 is bonded to O85, O78, F111, O112 and O57; O112 is bonded to H114 and Sn81; H113 is bonded to O57.", "eV": {"r²SCAN+rVV10": -0.77, "HSE06-D3(BJ)": -0.62, "rev-vdW-DF2": -0.63, "RPBE": -0.23}, "agreement": "The slab's 3 methods with dispersion agree on the sign, and span 0.15 eV, or 19% of r²SCAN+rVV10's value. RPBE, without dispersion, has the same sign as r²SCAN+rVV10."}], "rate_constants": {"about": "log₁₀ of rates in s⁻¹ over one saddle at one site, by harmonic transition-state theory. Each takes its method's energies, and r²SCAN+rVV10's quantum vibrations of the atoms that the zero-point terms cover, with those under 50 cm⁻¹ raised to that. The spread is that of the methods with dispersion. It isn't the whole error, since tunnelling, other paths, anharmonic motion and the other atoms' entropy are left out. None is given where a barrier is too low for the theory, or from a molecule that the method binds by under 3kT. They haven't been checked against measurements, and aren't rates of growth or etching.", "tables": [{"of": "From the gas over the saddle. It's for a free site and an ideal gas at 1 Torr, and holds while adsorbed molecules mostly desorb again. None is given where they would mostly fill the site.", "rates": [{"celsius": 250, "log10_per_second": {"r²SCAN+rVV10": null, "CCSD(T) on a cluster": 2.6, "HSE06-D3(BJ)": 3.7, "rev-vdW-DF2": 4.4, "RPBE": -0.5, "ωB97M-V on a cluster": 3.3}}, {"celsius": 600, "log10_per_second": {"r²SCAN+rVV10": 4.2, "CCSD(T) on a cluster": 2.3, "HSE06-D3(BJ)": 3.0, "rev-vdW-DF2": 3.5, "RPBE": 0.5, "ωB97M-V on a cluster": 2.8}, "spread_in_decades": 1.9}]}, {"of": "From the path's start over the saddle. The molecule can desorb instead, so this doesn't rank gases by how readily they react.", "rates": [{"celsius": 25, "log10_per_second": {"r²SCAN+rVV10": 3.6, "CCSD(T) on a cluster": 1.3, "HSE06-D3(BJ)": 3.3, "rev-vdW-DF2": 4.6, "RPBE": 5.0, "ωB97M-V on a cluster": 1.5}, "spread_in_decades": 3.3}, {"celsius": 250, "log10_per_second": {"r²SCAN+rVV10": 7.7, "CCSD(T) on a cluster": 6.3, "HSE06-D3(BJ)": 7.5, "rev-vdW-DF2": 8.3, "RPBE": 8.4, "ωB97M-V on a cluster": 6.5}, "spread_in_decades": 2.0}, {"celsius": 600, "log10_per_second": {"r²SCAN+rVV10": 9.8, "CCSD(T) on a cluster": 9.1, "HSE06-D3(BJ)": 9.7, "rev-vdW-DF2": 10.2, "RPBE": null, "ωB97M-V on a cluster": 9.1}, "spread_in_decades": 1.1}]}, {"of": "Backwards from the path's end over the saddle.", "rates": [{"celsius": 25, "log10_per_second": {"r²SCAN+rVV10": 8.5, "CCSD(T) on a cluster": 6.1, "HSE06-D3(BJ)": 7.8, "rev-vdW-DF2": 9.0, "RPBE": 7.6, "ωB97M-V on a cluster": 6.2}, "spread_in_decades": 2.9}, {"celsius": 250, "log10_per_second": {"r²SCAN+rVV10": 10.3, "CCSD(T) on a cluster": 8.9, "HSE06-D3(BJ)": 9.9, "rev-vdW-DF2": 10.6, "RPBE": 9.8, "ωB97M-V on a cluster": 9.0}, "spread_in_decades": 1.7}, {"celsius": 600, "log10_per_second": {"r²SCAN+rVV10": 11.2, "CCSD(T) on a cluster": 10.4, "HSE06-D3(BJ)": 11.0, "rev-vdW-DF2": 11.4, "RPBE": 10.9, "ωB97M-V on a cluster": 10.4}, "spread_in_decades": 1.0}]}]}, "states": {"about": "All of these are r²SCAN+rVV10's, unless a key names another method. An atom's number is its place in the cell, and a bonded neighbour is any atom within about 1.3 times the sum of the covalent radii, which at a saddle can be a mere contact. Energies count from the surface before the step, with any arriving gas far away. An imaginary wavenumber is from DFT's curvature along a direction that the optimiser's model gave, so its size is roughly a lower limit. Stiff vibrations are the harmonic ones above 1300 cm⁻¹, of the atoms around the reacting bonds alone. A slab's gap and edges are those of the whole thin slab at its k-points, surface states and underside included, so they aren't the material's own. Where a molecule has no bound empty level, its LUMO is a state of its box. The dipole is the whole cell's, and is positive where its positive end is on top. Bader's charges are from VASP's smooth valence density, in basins that critic2 found, and in tests lay up to 0.23 e from those of our DFT code (about 6% of Si's, and 10% of H's). ", "in_order": [{"state": "the surface before the step", "is": "a minimum", "lengths_Å": {"Sn81–O85": 1.92}, "bonded_neighbours_Å": {"Sn81": "F111 1.90, O85 1.92, O57 1.93, O78 1.93", "O85": "Si61 1.61, Sn81 1.92"}, "bader_charges_e": {"Sn81": 2.56, "O85": -1.42}, "gap_eV": {"r²SCAN+rVV10": 4.96, "HSE06-D3(BJ)": 6.2}, "band_edges_from_the_vacuum_eV": {"r²SCAN+rVV10": {"highest_filled": -8.28, "lowest_empty": -3.32}, "HSE06-D3(BJ)": {"highest_filled": -9.18, "lowest_empty": -2.97}}, "dipole_e_Å": -0.09, "angles_deg": {"Sn81–O85–Si61": 134}}, {"state": "the arriving gas", "is": "a molecule of H₂O", "lengths_Å": {"O112–H113": 0.96}, "stiff_vibrations_per_cm": [1629, 3778, 3882], "bonded_neighbours_Å": {"O112": "H113 0.96, H114 0.96", "H113": "O112 0.96"}, "bader_charges_e": {"O112": -1.25, "H113": 0.62}, "homo_lumo_gap_eV": {"r²SCAN+rVV10": 7.19, "HSE06-D3(BJ)": 7.95}}, {"state": "the path's start", "is": "a minimum", "energy_eV": -1.05, "lengths_Å": {"Sn81–O112": 2.18, "O85–H113": 3.09, "O112–H113": 1.0, "Sn81–O85": 1.93}, "stiff_vibrations_per_cm": [1603, 3179, 3718], "bonded_neighbours_Å": {"Sn81": "O85 1.93, O78 1.95, O57 1.95, O112 2.18, F111 1.97", "O85": "Si61 1.61, Sn81 1.93", "O112": "H114 0.97, H113 1.00, Sn81 2.18", "H113": "O112 1.00"}, "bader_charges_e": {"Sn81": 2.62, "O85": -1.45, "O112": -1.32, "H113": 0.68, "sum over the atoms from the gas": 0.08}, "gap_eV": {"r²SCAN+rVV10": 5.22, "HSE06-D3(BJ)": 6.42}, "dipole_e_Å": 0.12}, {"state": "the saddle", "is": "a saddle", "energy_eV": -0.38, "lengths_Å": {"Sn81–O112": 2.07, "O85–H113": 1.19, "O112–H113": 1.26, "Sn81–O85": 2.11}, "angles_deg": {"H113–O112–Sn81": 78, "O85–Sn81–O112": 66, "O112–H113–O85": 138, "Sn81–O85–H113": 78}, "imaginary_wavenumber_per_cm": 870, "stiff_vibrations_per_cm": [1864, 3736], "bonded_neighbours_Å": {"Sn81": "O57 1.93, O78 1.94, O112 2.07, O85 2.11, F111 1.97, H113 2.18", "O85": "H113 1.19, Si61 1.64, Sn81 2.11", "O112": "H114 0.97, H113 1.26, Sn81 2.07", "H113": "O85 1.19, O112 1.26, Sn81 2.18"}, "bader_charges_e": {"Sn81": 2.58, "O85": -1.45, "O112": -1.24, "H113": 0.65, "sum over the atoms from the gas": 0.08}, "gap_eV": {"r²SCAN+rVV10": 4.84, "HSE06-D3(BJ)": 6.05}, "dipole_e_Å": -0.1}, {"state": "the path's end", "is": "a minimum", "energy_eV": -0.72, "lengths_Å": {"Sn81–O112": 1.96, "O85–H113": 0.98, "O112–H113": 1.94, "Sn81–O85": 2.2}, "stiff_vibrations_per_cm": [3600, 3800], "bonded_neighbours_Å": {"Sn81": "O57 1.93, O78 1.94, O112 1.96, O85 2.20, F111 2.00", "O85": "H113 0.98, Si61 1.67, Sn81 2.20", "O112": "H114 0.96, Sn81 1.96", "H113": "O85 0.98"}, "bader_charges_e": {"Sn81": 2.57, "O85": -1.46, "O112": -1.23, "H113": 0.7, "sum over the atoms from the gas": 0.12}, "gap_eV": {"r²SCAN+rVV10": 5.07, "HSE06-D3(BJ)": 6.3}, "dipole_e_Å": 0.0}]}, "structures": {"about": "Positions in Å of the reacting groups and the atoms that hold them, with the vacuum along +z. The minima and saddles are r²SCAN+rVV10's. The slab is periodic in its plane, so two bonded atoms may be printed a cell apart.", "the path's start": "O57 5.15 10.89 11.70; Si61 7.40 14.14 11.89; O78 3.50 13.28 12.47; Sn81 4.99 12.21 13.13; O85 6.41 13.52 13.00; F111 3.84 11.65 14.62; O112 6.31 11.07 14.44; H113 6.91 10.58 13.81; H114 5.77 10.40 14.87", "the saddle": "O57 5.13 10.84 11.59; Si61 7.46 14.14 11.82; O78 3.51 13.19 12.54; Sn81 4.93 11.99 13.11; O85 6.45 13.43 12.90; F111 3.84 10.81 14.25; O112 6.35 11.94 14.62; H113 6.82 12.81 13.85; H114 6.82 11.09 14.66", "the path's end": "O57 5.23 11.03 11.62; Si61 7.52 14.18 11.78; O78 3.47 13.19 12.56; Sn81 4.87 12.02 13.23; O85 6.46 13.50 12.88; F111 3.89 10.53 14.16; O112 5.63 12.49 14.98; H113 6.74 13.58 13.81; H114 5.35 11.87 15.66"}, "run_times": ["search for the lowest product with the learned potential PET-MAD and D3(BJ), 2 runs (114 atoms): 380 to 682 s each on 16 vCPUs (AMD EPYC).", "search for the step's paths with the learned potential PET-MAD and D3(BJ) (114 atoms): 3,267 s on 16 vCPUs (AMD EPYC).", "starts for a second search with the learned potential PET-MAD and D3(BJ) (114 atoms): 222 s on 8 vCPUs (Intel Xeon).", "searches for saddles and their ends with a learned potential, and not DFT (114 atoms): 85 s on one shared H100.", "single points on a second search's paths with the learned potential PET-MAD and D3(BJ) (114 atoms): 99 s on 4 vCPUs (AMD EPYC).", "first guesses at the step's saddles with the learned potential PET-MAD and D3(BJ) (114 atoms): 437 s on 16 vCPUs (AMD EPYC).", "relaxations with a learned potential, and not DFT (114 atoms): 60 s on one shared H100.", "checks of the proposed structures with the learned potential PET-MAD and D3(BJ) (114 atoms): 34 s on 8 vCPUs (AMD EPYC).", "single points of a molecule or a capped cluster in HSE06-D3(BJ), ωB97M-V, r²SCAN+rVV10, in a triple-zeta basis, in PySCF, 5 runs (3 to 14 atoms): 12 to 128 s each on 8 vCPUs (AMD EPYC, Intel Xeon).", "CCSD(T) of a molecule or a capped cluster in a triple-zeta basis, with MP2 in a quadruple-zeta one, in PySCF, 4 runs (11 to 14 atoms): 166 to 462 s each on 16 vCPUs (AMD EPYC, Intel Xeon).", "CCSD(T) of a molecule or a capped cluster in a triple-zeta basis, with MP2 in a quadruple-zeta one, in PySCF (3 atoms): 6 s on 8 vCPUs (AMD EPYC)."]}